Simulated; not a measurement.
{"material": "amorphous SiO₂/largely crystalline HfO₂ with an oxide layer of 50% Al and 50% Ca", "family": "dipole layers between amorphous silica and largely crystalline hafnia", "design": {"dopant": "Ca", "codopant": "Al", "share": 50}, "added_cations_1e14_per_cm2": {"Al": 3.63, "Ca": 3.63}, "method": "Learned potentials made this structure. NEP89 quenched the two films, and PET-MAD relaxed them, and then, with every mass set to 25 u, melted the middle of the stack at 5000 K, held it at 3200 K for 4.5 ps, cooled it to 1400 K in 9 ps and then to 100 K, and relaxed it. r²SCAN at 500 eV (PAW, Γ point, dipole correction) then relaxed it for up to 12 steps, towards 0.12 eV/Å. Atoms tagged 0 stayed where the potentials put them, and those tagged 2 moved as one body. The undoped stacks' and crystalline oxides' values were calculated beforehand in the DFT code, with the same PAW files. A threshold shift is the vacuum step of a blank, which is the same stack with a layer of HfO₂, less this stack's.", "check_against_measurements": "This method missed its check: for six elements, differences between mean shifts were 0.32 V off, where 0.25 was allowed and predicting no change gives 0.44. That supports a large change's direction, and not its size. The other quantities are unchecked. Measured with Al alone, in other stacks: +40 mV for each 10¹⁴/cm² (Suarez-Segovia et al., IEEE Electron Device Letters), and +0.12 V for 0.56 nm of its oxide (Zheng et al., IEEE Transactions on Electron Devices, 2022). No measured shift was compared for Ca.", "limits": "There is no silicon channel, gate metal or fixed charge, and the layer was put at the interface by hand. The potentials have no explicit long-range electrostatics. PET-MAD's energies favour large dipoles more than r²SCAN's do, so it probably exaggerates differences between layers. The slab's free faces can set its gap. The melt's height is fixed by an assumed volume for each oxide, which the added thickness mostly repeats.", "note": "This is one small glass. Its step scatters from glass to glass by 0.6 to 1.2 V, depending on the layer, so only the mean of many is a prediction. A state's shares are as the DFT code divides it among the atoms, and another division would give other shares.", "zero_of_the_shifts": "The blank only adds HfO₂ to HfO₂, which should shift nothing, yet its vacuum step lies 0.26 ± 0.05 V from that of the stack with no layer, for an unknown cause. So the zero of these shifts is unsure by about that much, and those from the blank were mostly more negative than the measured ones.", "threshold_shift_of_all_cells_V": {"mean": -0.407, "standard_error": 0.08, "cells": 128, "mean_from_the_stack_with_no_layer": -0.143}, "r2SCAN": {"vacuum_step_hafnia_less_silica_eV": -2.683, "slab_gap_eV": 2.561, "highest_filled_state_shares": {"O": 0.94, "Si": 0.05, "Hf": 0.0, "Ca": 0.01, "Al": 0.0}, "lowest_empty_state_shares": {"O": 0.39, "Si": 0.0, "Hf": 0.61, "Ca": 0.0, "Al": 0.0}, "threshold_shift_V": 1.255, "largest_force_left_eV_per_angstrom": 0.104, "dopants": {"Al": {"effective_coordination_number": 3.88, "oxygen_bond_angstrom": 1.774, "share_of_its_oxygens_on_Si": 0.69, "share_of_its_oxygens_on_Hf": 0.5}, "Ca": {"effective_coordination_number": 5.21, "oxygen_bond_angstrom": 2.375, "share_of_its_oxygens_on_Si": 0.59, "share_of_its_oxygens_on_Hf": 0.59}}, "Si_O_Si_bridges": 37, "oxygens_on_one_Si": 22, "O_O_bonds": 0}, "structure_from_the_learned_potentials": {"cell_angstrom": [10.5, 10.5, 29.0], "elements": "O Si Si Si O O O Si O O O Si Si O Si O Si Si Si O Si O O Si O O O Si Si O O O O O Si O O Si O O Si O O O O Si O O Si O O O O Si O Si O O O Si Si O O Si O O O O O O O O O O O O O O O Hf O O O Hf O O O Hf O O Hf O Hf O O O O Hf O O O Hf O O Hf O O Hf Hf Hf O O O Hf O Hf O O O O O Hf Hf Hf Hf O O O Hf Hf O O Hf O O O Hf Hf Hf O Hf O O O Ca O Ca O O Al O O Al O Ca O Al Al Ca O O O", "tags": "001111000001101110010001101001100011101001111100110101001111100011011110122121111112121212212111211222211221211221212212121221111222122211212221111111111111111111", "positions_angstrom": [[3.377, 3.662, 6.119], [4.443, 4.417, 7.102], [7.366, 6.858, 9.063], [1.714, 0.116, 14.877], [5.182, 5.54, 15.997], [2.468, 6.822, 12.09], [4.053, 10.207, 8.567], [3.452, 9.07, 7.564], [10.32, 10.194, 5.932], [0.429, 7.787, 7.215], [9.6, 4.135, 7.43], [7.769, 9.686, 15.075], [4.934, 0.234, 9.847], [0.727, 4.237, 5.475], [5.057, 4.443, 14.76], [4.797, 1.809, 9.792], [1.452, 7.92, 11.521], [1.226, 7.245, 8.564], [0.24, 4.218, 8.549], [2.963, 10.139, 13.898], [5.361, 7.169, 7.047], [0.87, 9.965, 8.387], [9.397, 2.346, 5.441], [10.29, 3.216, 16.587], [0.779, 1.365, 10.185], [4.699, 8.564, 6.66], [9.573, 5.296, 12.376], [9.644, 3.925, 5.843], [10.428, 0.563, 9.062], [2.131, 9.391, 11.458], [9.124, 10.499, 9.91], [4.219, 6.012, 6.98], [7.773, 5.666, 8.074], [6.551, 6.678, 6.055], [1.675, 2.304, 11.205], [5.26, 4.066, 11.012], [10.074, 3.949, 9.994], [0.819, 9.331, 6.887], [4.884, 5.291, 13.416], [2.749, 7.837, 8.402], [1.814, 3.294, 6.321], [8.259, 8.229, 8.977], [2.584, 1.384, 12.138], [0.436, 0.626, 14.128], [5.129, 7.627, 11.927], [3.108, 10.376, 12.252], [6.019, 4.172, 6.71], [0.948, 5.666, 8.66], [7.826, 9.504, 9.901], [6.48, 10.297, 9.51], [9.992, 1.498, 7.809], [0.171, 8.106, 12.489], [1.41, 1.772, 5.911], [4.267, 3.321, 10.076], [2.364, 9.515, 6.436], [7.235, 5.285, 6.565], [7.339, 6.803, 13.085], [2.675, 3.319, 10.503], [0.782, 7.705, 10.049], [9.804, 3.859, 11.635], [6.689, 7.512, 11.784], [4.112, 3.984, 8.627], [5.928, 7.349, 8.575], [10.37, 1.303, 6.227], [7.218, 6.424, 10.615], [8.56, 2.894, 11.98], [1.483, 3.366, 7.919], [1.196, 3.673, 15.975], [4.504, 10.292, 11.382], [0.638, 3.082, 12.174], [8.898, 9.549, 16.354], [8.346, 4.826, 5.448], [10.44, 1.839, 17.586], [3.432, 5.351, 21.741], [10.431, 0.1, 21.738], [8.643, 1.494, 19.709], [6.931, 7.878, 21.551], [9.707, 7.01, 15.293], [3.479, 3.812, 17.561], [3.529, 7.982, 19.325], [5.193, 6.627, 19.881], [1.652, 3.991, 19.527], [3.499, 1.178, 18.223], [10.432, 3.877, 23.127], [4.231, 9.18, 17.42], [8.68, 2.583, 23.498], [1.226, 9.501, 16.095], [1.682, 1.214, 22.021], [6.456, 7.023, 17.709], [5.181, 7.836, 23.506], [3.432, 3.875, 23.124], [5.409, 1.459, 19.875], [5.183, 1.212, 22.021], [8.582, 9.13, 13.824], [1.715, 6.828, 19.868], [10.078, 4.332, 17.769], [3.43, 2.624, 21.537], [8.667, 0.444, 17.954], [5.077, 3.946, 19.633], [1.685, 5.023, 23.558], [3.432, 0.097, 21.735], [8.682, 6.469, 22.038], [1.681, 2.583, 23.492], [8.646, 4.03, 19.947], [4.903, 7.731, 16.098], [8.682, 10.28, 23.555], [10.432, 5.353, 21.745], [6.799, 7.965, 19.459], [10.431, 9.132, 23.133], [1.621, 0.349, 17.988], [3.614, 6.712, 17.742], [5.182, 2.582, 23.493], [10.424, 2.628, 21.54], [9.3, 7.085, 13.368], [5.182, 5.022, 23.556], [0.156, 8.105, 19.46], [10.423, 7.88, 21.552], [8.679, 7.837, 23.513], [7.222, 9.73, 18.534], [6.93, 2.626, 21.538], [10.224, 9.926, 18.636], [8.681, 1.216, 22.023], [6.99, 3.029, 19.42], [5.184, 6.464, 22.034], [6.933, 3.875, 23.126], [1.506, 1.461, 19.776], [5.108, 9.236, 19.789], [6.923, 1.668, 17.439], [5.312, 0.153, 18.345], [3.432, 9.131, 23.13], [6.934, 5.351, 21.743], [1.683, 10.278, 23.552], [10.344, 3.088, 19.524], [5.181, 10.278, 23.553], [1.679, 7.836, 23.505], [8.684, 5.024, 23.559], [5.161, 5.284, 18.085], [3.332, 2.838, 19.43], [6.932, 9.13, 23.132], [0.094, 7.337, 17.63], [1.682, 6.466, 22.035], [6.933, 0.098, 21.738], [3.429, 7.876, 21.55], [8.71, 7.248, 19.689], [9.258, 0.798, 12.8], [7.505, 8.893, 11.383], [6.873, 4.449, 12.289], [3.892, 3.359, 14.898], [3.832, 7.526, 14.562], [7.319, 2.376, 15.688], [6.924, 4.338, 17.869], [6.423, 8.916, 15.512], [3.988, 6.769, 12.958], [2.0, 9.255, 19.135], [1.653, 5.49, 17.771], [6.458, 3.573, 14.747], [10.313, 8.391, 16.212], [2.792, 2.935, 16.088], [8.511, 5.92, 17.309], [7.557, 0.804, 14.899], [2.286, 1.201, 16.04], [8.952, 3.036, 15.765]]}, "structure_after_r2SCAN": {"cell_angstrom": [10.5, 10.5, 29.0], "elements": "O Si Si Si O O O Si O O O Si Si O Si O Si Si Si O Si O O Si O O O Si Si O O O O O Si O O Si O O Si O O O O Si O O Si O O O O Si O Si O O O Si Si O O Si O O O O O O O O O O O O O O O Hf O O O Hf O O O Hf O O Hf O Hf O O O O Hf O O O Hf O O Hf O O Hf Hf Hf O O O Hf O Hf O O O O O Hf Hf Hf Hf O O O Hf Hf O O Hf O O O Hf Hf Hf O Hf O O O Ca O Ca O O Al O O Al O Ca O Al Al Ca O O O", "tags": "001111000001101110010001101001100011101001111100110101001111100011011110122121111112121212212111211222211221211221212212121221111222122211212221111111111111111111", "positions_angstrom": [[3.377, 3.662, 6.119], [4.443, 4.417, 7.102], [7.384, 6.876, 9.028], [1.924, -0.068, 14.762], [5.448, 5.345, 15.849], [2.653, 6.608, 11.935], [4.053, 10.207, 8.567], [3.452, 9.07, 7.564], [10.32, 10.194, 5.932], [0.429, 7.787, 7.215], [9.6, 4.135, 7.43], [8.002, 9.533, 14.941], [5.013, 0.226, 9.775], [0.727, 4.237, 5.475], [5.33, 4.253, 14.61], [4.891, 1.798, 9.737], [1.627, 7.755, 11.484], [1.226, 7.245, 8.564], [0.24, 4.218, 8.549], [3.171, 9.972, 13.795], [5.361, 7.169, 7.047], [0.87, 9.965, 8.387], [9.397, 2.346, 5.441], [10.599, 3.005, 16.395], [0.806, 1.322, 10.198], [4.699, 8.564, 6.66], [9.631, 5.15, 12.351], [9.644, 3.925, 5.843], [10.428, 0.563, 9.062], [2.339, 9.205, 11.389], [9.153, 10.494, 9.933], [4.219, 6.012, 6.98], [7.773, 5.666, 8.074], [6.551, 6.678, 6.055], [1.775, 2.21, 11.193], [5.375, 4.053, 10.928], [10.125, 3.877, 9.996], [0.819, 9.331, 6.887], [5.088, 5.135, 13.305], [2.749, 7.837, 8.402], [1.814, 3.294, 6.321], [8.29, 8.236, 8.926], [2.649, 1.216, 12.079], [0.625, 0.468, 14.076], [5.241, 7.573, 11.899], [3.269, 10.242, 12.161], [6.019, 4.172, 6.71], [0.948, 5.666, 8.66], [7.86, 9.498, 9.861], [6.543, 10.288, 9.406], [9.992, 1.498, 7.809], [0.461, 7.901, 12.593], [1.41, 1.772, 5.911], [4.35, 3.296, 10.043], [2.364, 9.515, 6.436], [7.235, 5.285, 6.565], [7.462, 6.755, 13.046], [2.784, 3.238, 10.541], [0.804, 7.661, 10.077], [9.908, 3.718, 11.623], [6.8, 7.483, 11.764], [4.112, 3.984, 8.627], [5.928, 7.349, 8.575], [10.37, 1.303, 6.227], [7.322, 6.425, 10.58], [8.686, 2.73, 11.956], [1.483, 3.366, 7.919], [1.498, 3.458, 15.768], [4.666, 10.254, 11.315], [0.758, 2.993, 12.184], [9.146, 9.36, 16.204], [8.346, 4.826, 5.448], [10.74, 1.636, 17.408], [3.742, 5.146, 21.556], [10.741, -0.105, 21.553], [8.958, 1.294, 19.544], [7.241, 7.674, 21.366], [9.828, 6.81, 15.224], [3.768, 3.598, 17.392], [3.828, 7.778, 19.149], [5.5, 6.424, 19.706], [1.962, 3.784, 19.359], [3.804, 0.962, 18.072], [10.742, 3.672, 22.942], [4.474, 8.971, 17.281], [8.99, 2.379, 23.314], [1.463, 9.299, 15.962], [1.991, 1.009, 21.836], [6.753, 6.834, 17.537], [5.491, 7.631, 23.322], [3.742, 3.671, 22.939], [5.715, 1.247, 19.697], [5.493, 1.008, 21.836], [8.804, 8.978, 13.689], [2.025, 6.62, 19.694], [10.404, 4.118, 17.583], [3.74, 2.42, 21.353], [8.965, 0.259, 17.774], [5.377, 3.738, 19.464], [1.995, 4.819, 23.373], [3.741, -0.107, 21.55], [8.991, 6.264, 21.853], [1.991, 2.378, 23.307], [8.953, 3.826, 19.744], [5.154, 7.53, 15.941], [8.992, 10.075, 23.37], [10.742, 5.148, 21.561], [7.109, 7.768, 19.271], [10.74, 8.928, 22.949], [1.923, 0.124, 17.831], [3.908, 6.5, 17.579], [5.492, 2.377, 23.308], [10.734, 2.424, 21.355], [9.449, 6.941, 13.301], [5.492, 4.818, 23.372], [0.465, 7.909, 19.282], [10.732, 7.675, 21.367], [8.989, 7.632, 23.328], [7.538, 9.548, 18.405], [7.24, 2.422, 21.354], [10.506, 9.724, 18.476], [8.991, 1.012, 21.839], [7.293, 2.82, 19.236], [5.494, 6.26, 21.85], [7.243, 3.671, 22.941], [1.812, 1.258, 19.608], [5.411, 9.032, 19.618], [7.236, 1.491, 17.28], [5.609, -0.072, 18.17], [3.742, 8.927, 22.945], [7.244, 5.147, 21.558], [1.993, 10.074, 23.367], [10.653, 2.881, 19.339], [5.49, 10.074, 23.368], [1.989, 7.632, 23.32], [8.993, 4.82, 23.374], [5.461, 5.079, 17.922], [3.639, 2.628, 19.248], [7.242, 8.926, 22.948], [0.409, 7.137, 17.467], [1.992, 6.261, 21.85], [7.242, -0.106, 21.553], [3.739, 7.672, 21.365], [9.012, 7.029, 19.516], [9.475, 0.652, 12.668], [7.55, 8.894, 11.346], [7.054, 4.38, 12.112], [4.216, 3.117, 14.758], [4.01, 7.324, 14.464], [7.612, 2.224, 15.512], [7.219, 4.14, 17.695], [6.641, 8.809, 15.409], [4.149, 6.587, 12.841], [2.29, 9.047, 18.994], [1.952, 5.282, 17.598], [6.754, 3.432, 14.589], [10.55, 8.192, 16.067], [3.08, 2.716, 15.92], [8.827, 5.716, 17.183], [7.823, 0.647, 14.755], [2.557, 0.991, 15.916], [9.249, 2.85, 15.592]]}, "run_times": ["melt and quench of 2 cells with the learned potential PET-MAD, 64 runs (162 atoms): 1,917 to 4,628 s each on 4 vCPUs (AMD EPYC, Intel Xeon).", "r²SCAN relaxation, 128 runs (162 atoms): 103 to 1,247 s each on 16 vCPUs (AMD EPYC, Intel Xeon).", "HSE06 single point, 4 runs (162 atoms): 404 to 486 s each on 16 vCPUs (AMD EPYC)."]}